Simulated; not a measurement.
{"formula": "YRhAu2", "space_group": "I4/mmm", "property": "band gap", "method": {"name": "HSE06, without phonons or spin–orbit coupling", "program": "dft", "known_error": "In our tests HSE06 closed several narrow gaps, of up to 0.3 eV, and an optical one of 0.75 eV. A zero can also be false where the real crystal has a lower symmetry."}, "structure": {"cell": {"a": 4.008, "c": 9.047}, "sites": [["Y", "2a", 0, 0, 0], ["Rh", "2b", 0, 0, 0.5], ["Au", "4d", 0, 0.5, 0.25]], "relaxed_in": "r²SCAN", "starting_structure": "a calculated one from the Alexandria database"}, "values": {"band_gap_eV": 0.0, "band_gap_with_spin_orbit_eV": null}, "ground_state": {"method": "r²SCAN", "program": "dft", "energy_above_hull_meV_per_atom": 20, "band_gap_eV": 0.0, "band_gap_with_spin_orbit_eV": 0.0, "magnetic_order": "none"}, "notes_on_the_results": {"notes": ["HSE06 with spin–orbit coupling wasn't run, since so plain a metal would have no gap with it either."]}, "run_times": {"this_property": ["HSE06 single point with band energies (4 atoms, 243 k-points, bands at 3 k-points): 12 s on 16 vCPUs (AMD EPYC)."]}}